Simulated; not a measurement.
{"formula": "HfZrB3", "space_group": "Cmcm", "property": "electric field gradients and quadrupole couplings", "method": {"name": "r²SCAN", "program": "dft", "known_error": "In our tests on 74 crystals, 83 quadrupole couplings of various elements lay typically 10% from the measured ones, and within 25% four times in five, though small ones can be far off."}, "notes": ["The gradients are for atoms at rest. Vzz is the tensor's principal value of largest size. A coupling is the size of eQVzz/h, for the isotope's tabulated quadrupole moment Q (Stone, IAEA, INDC(NDS)-0833, 2021). A site's number counts its element's sites in the structure's order.", "Spin–orbit coupling is left out, which can move the gradients at and beside Hf. In our tests it moved some heavy elements' by next to nothing, and Bi's in Bi₂Se₃ by over half."], "caution": "Some of these results are doubtful; see the notes after them.", "structure": {"cell": {"a": 3.522, "b": 20.188, "c": 3.187}, "sites": [["Hf", "4c", 0, 0.2027, 0.25], ["Zr", "4c", 0, 0.9318, 0.25], ["B", "4c", 0, 0.3388, 0.25], ["B", "4c", 0, 0.5227, 0.25], ["B", "4c", 0, 0.6142, 0.25]], "relaxed_in": "r²SCAN", "starting_structure": "a guess, made by putting other elements into another crystal's structure, and relaxing or resizing it with learned potentials"}, "values": {"sites": {"Hf": {"Vzz_1e21_V_per_m2": -12.9, "asymmetry": 0.23, "isotope": "177Hf", "quadrupole_coupling_size_MHz": 1051, "highest_NQR_line_MHz": 224}, "Zr": {"Vzz_1e21_V_per_m2": 3.93, "asymmetry": 0.1, "isotope": "91Zr", "quadrupole_coupling_size_MHz": 16.7, "highest_NQR_line_MHz": 5.01}, "B1": {"Vzz_1e21_V_per_m2": -0.1, "asymmetry": 0.49, "Vzz_axis": "along a", "isotope": "11B", "quadrupole_coupling_size_MHz": 0.1, "highest_NQR_line_MHz": 0.052}, "B2": {"Vzz_1e21_V_per_m2": 0.06, "asymmetry": 0.39, "Vzz_axis": "along a", "isotope": "11B", "quadrupole_coupling_size_MHz": 0.06, "highest_NQR_line_MHz": 0.031}, "B3": {"Vzz_1e21_V_per_m2": 0.01}}}, "ground_state": {"method": "r²SCAN", "program": "dft", "energy_above_hull_meV_per_atom": 16, "magnetic_order": "none"}, "notes_on_the_results": {"notes": ["By Löwdin's projections, B1's p orbital along the axis of Vzz holds 0.93 electrons, and the two across it 0.87 each on average; B2's p orbital along the axis of Vzz holds 0.91 electrons, and the two across it 0.85 each on average; B3's p orbital along the axis of Vzz holds 0.84 electrons, and the two across it 0.88 each on average. These counts move charge from anions to cations, so they compare only between sites with like neighbours, and to about 0.03 electron. In our tests an imbalance of under 0.2 electron followed the gradient poorly.", "At Hf and Zr, a coarser mesh of k-points may change the gradient by up to a quarter, or by 0.04 × 10²¹ V/m² where it is small.", "At B3 the asymmetry comes out as 0.91, with Vzz along b (towards a neighbouring B), and 11B's coupling and highest NQR line as 0.012 and 0.007 MHz. Only Vzz is given as a value, and it shows only that the gradient is near zero, since in a metal so small a one may be mostly the k-mesh's noise.", "Where the asymmetry is near 1, Vzz's sign and axis say little."]}, "run_times": {"this_property": ["r²SCAN single point with electric field gradients, 2 runs (10 atoms): 11 s (1,600 k-points) and 19 s (3,420 k-points) on 16 vCPUs (AMD EPYC).", "r²SCAN single point (10 atoms, 832 k-points): 30 s on 4 vCPUs (AMD EPYC).", "Together these used 10 vCPU-minutes."]}}